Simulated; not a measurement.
{"formula": "HgZnS2", "space_group": "Pmc2_1", "property": "relaxed structure and formation energy", "method": {"name": "r²SCAN", "program": "dft", "known_error": "On compounds other than oxides and halides in our tests, it missed measured formation enthalpies by 0.06 eV per atom and volumes by 1.6% on average. Its competing phases and elements may have used one too. Put on one zero, their energies agreed within 0.13 meV per atom in nine of ten, but about one magnetic run in fifty ended in another state."}, "notes": ["A learned potential took the relaxation's first steps, and DFT finished it. No distortion of lower symmetry was looked for, except any that an order of spins or orbitals brings, so the crystal may be unstable against one.", "The values with spin–orbit coupling rest on a further run, with no atom moved. All the others leave it out.", "The hull is built from a list of measured and predicted phases of these elements, in the same method. Most of those were relaxed by a learned potential and then loosely by DFT, which in a few left the potential's cell as it was.", "A label such as S1 counts that element's sites, in the structure's order.", "The formation energy is relative to solid Hg, hcp Zn and orthorhombic S₈."], "caution": "Some of these results are doubtful; see the notes after them.", "structure": {"cell": {"a": 3.951, "b": 6.954, "c": 6.565}, "sites": [["Hg", "2a", 0, 0.1729, 0], ["Zn", "2b", 0.5, 0.3378, 0.4914], ["S", "2a", 0, 0.1808, 0.3885], ["S", "2b", 0.5, 0.3565, 0.847]], "relaxed_in": "r²SCAN", "before_relaxation": {"source": "a calculated one from the Alexandria database", "space_group": "Pmc2_1", "cell": {"a": 4.001, "b": 7.028, "c": 6.63}, "sites": [["Hg", "2a", 0, 0.1715, 0], ["Zn", "2b", 0.5, 0.3388, 0.4927], ["S", "2a", 0, 0.1823, 0.3895], ["S", "2b", 0.5, 0.3553, 0.8489]]}}, "values": {"formation_energy_eV_per_atom": -0.582, "energy_above_hull_meV_per_atom": 29, "cohesive_energy_eV_per_atom": 2.54, "band_gap_eV": 0.98, "gap_is_direct": true, "least_direct_gap_eV": 0.98, "density_g_per_cm3": 6.08, "volume_Å3_per_atom": 22.55, "magnetic_order": "none", "formation_energy_with_spin_orbit_eV_per_atom": -0.59, "band_gap_with_spin_orbit_eV": 0.97, "least_direct_gap_with_spin_orbit_eV": 0.97, "dimensions_of_bonding": 3, "is_polar": true, "nearest_neighbours_Å": {"Zn–S": 2.33, "Hg–S": 2.55}, "neighbours": {"Hg": "4 S (1 at 2.55, 2 at 2.56 and 1 at 2.57 Å) [HgS₄ tetrahedron, angles 101 to 112°]", "Zn": "4 S (1 at 2.33, 1 at 2.34 and 2 at 2.36 Å) [ZnS₄ tetrahedron, angles 108 to 114°]", "S1": "2 Zn at 2.36 Å and 2 Hg at 2.55 and 2.57 Å", "S2": "2 Zn at 2.33 and 2.34 Å and 2 Hg at 2.56 Å"}, "shortest_distances_of_other_pairs_Å": {"Hg–Zn": 3.93, "Hg–Hg": 3.95, "Zn–Zn": 3.95}, "lowest_mixture_of_other_formulas": [{"formula": "HgS", "space_group": "P3_221", "share_of_atoms": 0.5, "formation_energy_eV_per_atom": -0.24, "structure_is_from": "the Materials Project"}, {"formula": "ZnS", "space_group": "F-43m", "share_of_atoms": 0.5, "formation_energy_eV_per_atom": -0.982, "structure_is_from": "the Materials Project"}], "energy_above_that_mixture_meV_per_atom": 29}, "notes_on_the_results": {"notes": ["Through its 4 S, Hg shares corners with 4 Hg (Hg–S–Hg 101 to 105°) and 8 Zn. Through its 4 S, Zn shares corners with 8 Hg and 4 Zn (Zn–S–Zn 114 to 117°).", "Another structure of this formula, one built by analogy in space group P-4m2, lies 4 meV per atom above the crystal, which counts as a tie, and has nearly the same volume.", "No moments survive from a start with parallel spins.", "The band gap is direct, at Γ.", "Without spin–orbit coupling, a narrow gap in r²SCAN of a compound of Sb, Te, Hg or Tl can be too wide as well as too narrow."]}, "run_times": {"relaxation_and_ground_state": ["The learned potential PET-MAD, first guess at the structure, which DFT may not use (8 atoms): 10 s on 4 vCPUs (Intel Xeon).", "r²SCAN single point, 4 runs (8 atoms): from 10 s (60 k-points) to 19 s (256 k-points) on 4 vCPUs (AMD EPYC), summing to 61 s.", "r²SCAN relaxation (8 atoms, 108 k-points, 5 steps): 18 s on 4 vCPUs (AMD EPYC).", "r²SCAN single point with band energies, 2 runs (8 atoms, 128 k-points): 14 s (bands at 4 k-points) and 31 s (bands at 137 k-points) on 4 vCPUs (AMD EPYC).", "r²SCAN+SOC single point with band energies (8 atoms, 60 k-points, bands at 12 k-points): 9 s on 16 vCPUs (AMD EPYC).", "Together these used 11 vCPU-minutes."]}}